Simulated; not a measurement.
{"formula": "PbHI3", "space_group": "P-1", "property": "one free layer's structure and bands, and the energy to peel it off the crystal", "method": {"name": "r²SCAN+rVV10, with HSE06 for the gap that is marked so", "program": "dft", "known_error": "In our tests its exfoliation energies lay within the wide scatter of measurements for three crystals and 35% under the one measurement for a fourth, the gaps of 11 monolayers were on average a fifth narrower than tunnelling spectra give on a substrate (which itself narrows them), and the ionisation energies of three dichalcogenides were within 0.15 eV of the usual values on a substrate, so that with the narrow gaps their affinities came out 0.4 to 0.6 eV too large, while wide-gap BN's ionisation energy was 1.5 eV too small. Those tests were all without HSE06."}, "notes": ["Here k is in the reciprocal vectors of the layer's cell.", "The layer's other figures leave out spin–orbit coupling.", "The shortest contact between the crystal's layers is H–I.", "The layer was relaxed with about 14 Å of vacuum between its images, keeping its symmetry, and wasn't tested for distortions or unstable vibrations. Its cell is converged to about 0.3% by its stress, with any steps made between relaxations in fixed cells.", "The space group and the ground state are the bulk crystal's, as are the sizes of the errors in the later notes, though their warnings about the method hold for the layer too.", "The remaining notes are on the crystal's structure and ground state.", "Without spin–orbit coupling, the gap in r²SCAN+rVV10 of a halide of Tl or Pb is typically about 10% too narrow.", "With spin–orbit coupling a gap in r²SCAN+rVV10 is usually too narrow, so it needn't be nearer the real one than the gap without."], "caution": "Some of these results are doubtful; see the notes after them.", "structure": {"free_layer": {"layer_group_in_its_standard_setting": "p-1", "cell": {"a": 6.404, "b": 7.649, "gamma": 112.39}, "columns": ["element", "x", "y", "height_Å"], "atoms": [["Pb", 0.8438, 0.7059, -0.609], ["Pb", 0.1562, 0.2941, 0.609], ["H", 0.8501, 0.3085, -2.914], ["H", 0.1499, 0.6915, 2.914], ["I", 0.7407, 0.4558, -3.543], ["I", 0.0437, 0.1, -2.174], ["I", 0.3434, 0.701, -0.87], ["I", 0.6566, 0.2989, 0.87], ["I", 0.9563, 0.9, 2.174], ["I", 0.2593, 0.5442, 3.543]], "relaxed_in": "r²SCAN+rVV10"}, "bulk_crystal": {"cell": {"a": 6.397, "b": 7.581, "c": 8.748, "alpha": 104.78, "beta": 91.63, "gamma": 112.19}, "sites": [["Pb", "2i", 0.1709, 0.3198, 0.0784], ["H", "2i", 0.2135, 0.8078, 0.3481], ["I", "2i", 0.0038, 0.9854, 0.2604], ["I", "2i", 0.327, 0.672, 0.9078], ["I", "2i", 0.3343, 0.6864, 0.4289]], "relaxed_in": "r²SCAN+rVV10", "starting_structure": "a calculated one from the Alexandria database"}}, "values": {"exfoliation_energy_meV_per_Å2": 11.5, "exfoliation_energy_meV_per_atom": 51, "layer_band_gap_eV": 2.54, "layer_gap_is_direct": null, "layer_least_direct_gap_eV": 2.57, "layer_least_direct_gap_at": "a point near k = (0.47, 0.08)", "layer_band_gap_hse06_eV": 2.84, "layer_band_gap_with_spin_orbit_eV": 2.04, "layer_ionisation_energy_eV": 6.3, "layer_electron_affinity_eV": 3.76, "layer_magnetic_order": "none", "layer_thickness_between_outermost_nuclei_Å": 7.09, "layer_strain_when_freed_percent": {"least": 0.0, "greatest": 0.9}, "layer_spacing_in_the_crystal_Å": 8.38, "shortest_contact_between_layers_Å": 3.79}, "ground_state": {"method": "r²SCAN+rVV10", "program": "dft", "energy_above_hull_meV_per_atom": 43, "magnetic_order": "none"}, "notes_on_the_results": {"notes": ["The layer's gap comes out indirect, with its valence top at a point near k = (0.42, −0.1) and its conduction bottom at k = (0.5, 0), but by under 0.1 eV, too little for the method to settle.", "In HSE06, by the DFT code, at the same positions and without spin–orbit coupling, the layer's gap is 2.84 eV, direct or nearly so. The crystal's gap in HSE06 is 2.66 eV.", "In the DFT code's r²SCAN+rVV10, the layer's gap is 2.04 eV with spin–orbit coupling and 2.54 eV without."]}, "run_times": {"this_property": ["r²SCAN+rVV10 single point, 9 runs (10 atoms): from 15 s to 31 s (both of those: 48 k-points) on 4 vCPUs (Intel Xeon), summing to 3.0 min.", "r²SCAN+rVV10 relaxation in a fixed cell, 6 runs (10 atoms): from 11 s (12 k-points, cell with vacuum, 8 steps) to 21 s (12 k-points, cell with vacuum, 7 steps) on 16 vCPUs, summing to 91 s.", "r²SCAN+rVV10 single point with band energies, 12 runs (10 atoms, 12 k-points, cell with vacuum): from 15 s (bands at 30 k-points) to 34 s (bands at 60 k-points) on 16 vCPUs, summing to 4.5 min.", "HSE06 single point with band energies, 2 runs (10 atoms, bands at 5 k-points): 26 s (36 k-points) and 31 s (9 k-points, cell with vacuum) on 32 vCPUs (Intel Xeon).", "r²SCAN+rVV10+SOC single point with band energies, 2 runs (10 atoms, 9 k-points, cell with vacuum): 25 s (bands at 16 k-points) and 27 s (with a search for the band edges over many further k-points) on 16 vCPUs (Intel Xeon).", "Together these used 2.6 vCPU-hours."]}}